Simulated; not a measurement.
{"formula": "SrRhAuGa2", "space_group": "P4/nmm", "property": "orbital make-up of the electronic states", "method": {"name": "r²SCAN, with Löwdin's projections of the states", "program": "our DFT code", "known_error": "In our tests on 61 crystals, our DFT code and VASP agreed within 0.05 eV on a centre and 1 point on a share nine times in ten, but another choice of orbitals often changes a share by 10 to 60% of itself, and typically moves a centre by 0.1 eV, or by 0.3 for an early metal's d and 0.7 for a metal's p."}, "notes": ["Our DFT code projects the states on free atoms' orbitals, made orthogonal by Löwdin's method, and our own script averages over energy, so counts and shares are approximate.", "A shell's centre is the mean energy of the middle 80% of its filled states, over all its element's atoms, and its marks are the means around their 10% and 90% points. Its count includes its share of the bonds, so a formally empty shell has one too.", "Energies are from the Fermi level, and states are counted down to −12 eV, or −17 for Ga 4s and Ga 4p. A shell may have gaps between its marks, so its centre is a mean and needn't be a level. Weight in a distant band can pull a mark far out, and the centre too.", "Densities of states are of both spins, and are converged to about 5%, except beside narrow peaks and in dips. Those at the Fermi level are averaged over about 0.1 eV, so beside a steep edge they take in its tail.", "The rest of the states lies in shells that aren't named, such as most elements' outer s, or in no orbital, as between the atoms. Most metals' empty p shells aren't projected on, so their neighbours' counts and shares take in part of that weight.", "The empty d shell of Sr is projected on for the shares, and not for the counts.", "The d shell of Sr is wide enough to take in part of the neighbours' states, so its weight at the Fermi level can be too high.", "These states are calculated without spin–orbit coupling, which would split Au 5d."], "values": {"filled_shells": {"Rh 4d": {"electrons_per_atom": 8.5, "centre_eV": -2.25, "lower_mark_eV": -3.9, "upper_mark_eV": -1.1}, "Au 5d": {"electrons_per_atom": 9.6, "centre_eV": -5.13, "lower_mark_eV": -6.1, "upper_mark_eV": -4.1}, "Ga 4s": {"electrons_per_atom": 1.3, "centre_eV": -6.37, "lower_mark_eV": -8.8, "upper_mark_eV": -1.7}, "Ga 4p": {"electrons_per_atom": 2.3, "centre_eV": -2.94, "lower_mark_eV": -6.5, "upper_mark_eV": -0.4}}, "states_at_the_fermi_level_per_eV_per_atom": 0.43, "mean_states_per_eV_per_atom_in_ranges_from_the_fermi_level": {"−1.5 to 0 eV": 0.53, "−0.3 to 0 eV": 0.39, "0 to 0.3 eV": 0.39, "0 to 1.5 eV": 0.39}, "shares_at_the_fermi_level_percent": {"Ga 4p": 49, "Sr 4d": 17, "Rh 4d": 14, "Au 5d": 6, "Ga 4s": 6, "the rest": 10}, "states_at_the_fermi_level_per_eV_per_atom_of_its_element": {"Sr 4d": 0.35, "Rh 4d": 0.29, "Au 5d": 0.13, "Ga 4s": 0.059, "Ga 4p": 0.52}}, "structure": {"origin_choice": 2, "cell": {"a": 4.376, "c": 10.542}, "sites": [["Sr", "2c", 0.25, 0.25, 0.2346], ["Rh", "2a", 0.75, 0.25, 0], ["Au", "2c", 0.25, 0.25, 0.6395], ["Ga", "2b", 0.75, 0.25, 0.5], ["Ga", "2c", 0.25, 0.25, 0.8912]], "relaxed_in": "r²SCAN", "starting_structure": "a calculated one from the Open Quantum Materials Database"}, "ground_state": {"method": "r²SCAN", "program": "our DFT code", "energy_above_hull_meV_per_atom": 15, "magnetic_order": "none"}, "notes_on_the_results": {"notes": ["Within 1.5 eV of the Fermi level the density of states, per eV and atom and averaged over about 0.1 eV, is highest (0.83) at the lower end of that range. Within 1.5 eV of the Fermi level it is lowest (0.26) at +0.40 eV."]}, "run_times": {"this_property": ["Our DFT code, r²SCAN single point with density of states, 2 runs (10 atoms, 256 k-points, 1,575-point k-mesh for the density of states): 17 to 19 s each on 16 vCPUs (AMD EPYC).", "Of these, the runs added for the analysis of the shells (methods run: r²SCAN) used 4.5 vCPU-minutes.", "Of these, the runs added for the analysis of the Fermi level (methods run: r²SCAN) used 5.1 vCPU-minutes.", "A calculation may also rest on runs that weren't added for it."]}}